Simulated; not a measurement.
{"formula": "C10H8I2N2O2Pb", "space_group": "C2/c", "property": "band gap", "method": {"name": "HSE06, without phonons or spin–orbit coupling, but for the values that name the coupling", "program": "dft", "known_error": "In our tests on ten halides of Tl or Pb, HSE06 without spin–orbit coupling missed the measured gap by 0.3 eV on average, either way."}, "notes": ["The change that spin–orbit coupling makes to the gap is from HSE06 made self-consistent with it.", "In our tests on five halides of Tl or Pb, HSE06's gap with the coupling was 0.4 to 1.0 eV narrower than the measured one.", "Coordinates of k are in the reciprocal axes of the conventional cell."], "values": {"band_gap_eV": 3.09, "gap_type": "direct", "valence_top_at": "Γ", "conduction_bottom_at": "Γ", "least_direct_gap_eV": 3.09, "band_gap_with_spin_orbit_eV": 2.88, "least_direct_gap_with_spin_orbit_eV": 2.88}, "structure": {"cell": {"a": 18.708, "b": 8.456, "c": 9.513, "beta": 115.13}, "sites": [["N", "8f", 0.089, 0.0938, 0.2923], ["H", "8f", 0.0374, 0.2371, 0.9173], ["H", "8f", 0.1823, 0.2452, 0.0814], ["H", "8f", 0.1992, 0.1904, 0.3599], ["H", "8f", 0.2339, 0.4745, 0.9476], ["Pb", "4e", 0, 0.4345, 0.25], ["C", "8f", 0.0422, 0.0246, 0.8032], ["C", "8f", 0.0759, 0.1468, 0.9071], ["C", "8f", 0.1566, 0.1494, 0.9997], ["C", "8f", 0.1678, 0.0923, 0.3801], ["C", "8f", 0.2028, 0.0285, 0.9841], ["O", "8f", 0.058, 0.208, 0.1914], ["I", "8f", 0.1221, 0.3907, 0.6075]], "relaxed_in": "r²SCAN+rVV10", "starting_structure": "a measured one from the Crystallography Open Database"}, "ground_state": {"method": "r²SCAN+rVV10", "program": "dft", "energy_above_hull_meV_per_atom": 346, "band_gap_eV": 2.51, "band_gap_with_spin_orbit_eV": 2.33, "magnetic_order": "none"}, "notes_on_the_results": {"notes": ["The valence bands are as high at a point near k = (0.5, 0, −0.25), to within 0.01 eV."]}, "run_times": {"this_property": ["HSE06 single point with band energies (50 atoms, 16 k-points, bands at 6 k-points): 37 s on 32 vCPUs (AMD EPYC).", "HSE06 single point with band energies (50 atoms, 6 k-points, bands at 3 k-points): 29 s on 16 vCPUs (AMD EPYC).", "HSE06+SOC single point with band energies (50 atoms, 6 k-points, bands at 3 k-points): 2.9 min on 32 vCPUs (AMD EPYC).", "Together these used 2.0 vCPU-hours."]}}